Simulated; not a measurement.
{"formula": "PbHClF2", "space_group": "P2_1/m", "property": "orbital make-up of the electronic states", "method": {"name": "r²SCAN, with Löwdin's projections of the states", "program": "our DFT code", "known_error": "In our tests on 61 crystals, our DFT code and VASP agreed within 0.05 eV on a centre and 1 point on a share nine times in ten, but another choice of orbitals often changes a share by 10 to 60% of itself, and typically moves a centre by 0.1 eV, or by 0.3 for an early metal's d and 0.7 for a metal's p."}, "notes": ["Our DFT code projects the states on free atoms' orbitals, made orthogonal by Löwdin's method, and our own script averages over energy, so counts and shares are approximate.", "A shell's centre is the mean energy of the middle 80% of its filled states, over all its element's atoms, and its marks are the means around their 10% and 90% points. Its count includes its share of the bonds, so a formally empty shell has one too.", "What a shell has below the lowest energy that is counted, as in the 2s bands of N, O and F, is left out, so its count can be short.", "Energies are from the valence-band top, and states are counted down to −12 eV, or −17 for Pb 6s. A shell may have gaps between its marks, so its centre is a mean and needn't be a level. Weight in a distant band can pull a mark far out, and the centre too.", "The shares of the highest filled and the lowest empty state are means over any states that are degenerate with them. Those within 0.3 eV can differ, since a flatter band nearby can outweigh that state.", "The rest of the states lies in shells that aren't named, such as most elements' outer s, or in no orbital, as between the atoms.", "These states are calculated without spin–orbit coupling, which would split Pb 6p.", "The remaining notes are on the crystal's structure and ground state.", "Without spin–orbit coupling, the gap in r²SCAN of a halide of Tl or Pb is typically about 10% too narrow.", "With spin–orbit coupling a gap in r²SCAN is usually too narrow, so it needn't be nearer the real one than the gap without."], "structure": {"cell": {"a": 5.249, "b": 4.203, "c": 7.212, "beta": 102.99}, "sites": [["Pb", "2e", 0.1592, 0.25, 0.25], ["H", "2e", 0.3765, 0.25, 0.8732], ["Cl", "2e", 0.7312, 0.25, 0.4429], ["F", "2e", 0.1158, 0.25, 0.8836], ["F", "2e", 0.5688, 0.25, 0.8779]], "relaxed_in": "r²SCAN", "starting_structure": "a calculated one from the Alexandria database"}, "values": {"filled_shells": {"Pb 6s": {"electrons_per_atom": 2.0, "centre_eV": -4.98, "lower_mark_eV": -7.0, "upper_mark_eV": -0.3}, "Pb 6p": {"electrons_per_atom": 0.8, "centre_eV": -2.72, "lower_mark_eV": -4.4, "upper_mark_eV": -0.8}, "H 1s": {"electrons_per_atom": 0.3, "centre_eV": -6.97, "lower_mark_eV": -7.4, "upper_mark_eV": -5.3}, "Cl 3p": {"electrons_per_atom": 5.5, "centre_eV": -1.09, "lower_mark_eV": -3.2, "upper_mark_eV": -0.2}, "F 2p": {"electrons_per_atom": 5.6, "centre_eV": -3.36, "lower_mark_eV": -6.7, "upper_mark_eV": -2.1}}, "shares_within_0.3_eV_of_the_valence_band_top_percent": {"Cl 3p": 72, "Pb 6s": 16, "F 2p": 9, "Pb 6p": 2, "the rest": 1}, "shares_within_0.3_eV_of_the_conduction_band_bottom_percent": {"Pb 6p": 77, "Cl 3p": 3, "F 2p": 3, "H 1s": 3, "Pb 6s": 1, "the rest": 13}, "shares_of_the_highest_filled_state_percent": {"Cl 3p": 73, "Pb 6s": 17, "F 2p": 8, "Pb 6p": 1, "the rest": 1}, "shares_of_the_lowest_empty_state_percent": {"Pb 6p": 76, "F 2p": 3, "H 1s": 3, "Cl 3p": 2, "Pb 6s": 2, "the rest": 14}}, "ground_state": {"method": "r²SCAN", "program": "our DFT code", "energy_above_hull_meV_per_atom": 0, "magnetic_order": "none"}, "run_times": {"this_property": ["Our DFT code, r²SCAN single point with density of states (10 atoms, 120 k-points, 1,144-point k-mesh for the density of states): 9 s on 16 vCPUs (AMD EPYC)."]}}